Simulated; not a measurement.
{"formula": "C16H6O8Pb2", "space_group": "C2/m", "property": "point defect", "of": {"defect": "H vacancy", "site": ["H", "8j", 0.0911, 0.3847, 0.7246]}, "method": {"name": "r²SCAN+rVV10 supercell at one k-point, searched from several starting structures in PBEsol, corrected for its size, and set against HSE06's band edges", "program": "VASP 6.6.1, with our DFT code for the band edges and the permittivity, and pydefect 0.10.1 for the correction"}, "notes": ["Only the nearest neighbours are listed, so longer bonds may be left out. In such a compound of Pb, HSE06's gap may be too wide as well as too narrow, and the levels' depths err with it. The edges' error also passes into the formation energies of charged states, and of those with a shallow or localised carrier.", "The remaining notes are on the crystal's structure and ground state.", "The gap in r²SCAN+rVV10 is typically 20 to 30% too narrow, by our tests."], "caution": "Some of these results are doubtful; see the notes after them.", "values": {"host_band_gap_eV": 3.25, "stable_charges": [1, 0, -1], "transition_levels": [{"charges": "+1/0", "above_valence_band_eV": 1.55, "below_conduction_band_eV": 1.7}, {"charges": "0/-1", "above_valence_band_eV": 2.47, "below_conduction_band_eV": 0.78}], "formation_energy_with_fermi_level_at_valence_band_top_eV": {"+1": 0.59, "0": 2.14, "-1": 4.61}, "formation_energy_with_fermi_level_in_mid_gap_eV": 2.14, "growth_for_these_energies": {"chemical_potentials_from_elements_at_0_K_eV": {"H": -0.41}, "in_equilibrium_with": ["the phases into which the crystal would decompose, in its place", "elemental C", "solid H₂O from the Materials Project", "solid PbCO₃ from the Materials Project", "solid Pb₃(CO₃)₂(OH)₂ from our own calculations"]}, "unpaired_electrons": {"+1": 0, "0": 1, "-1": 0}, "capture_of_a_carrier": {"charge_before": 1, "captures": "electron", "zero_phonon_line_eV": 1.7, "relaxation_energy_eV": 1.31, "mean_phonon_energy_meV": null, "huang_rhys_factor": null, "classical_barrier_to_nonradiative_capture_eV": null, "emission_peak_if_radiative_eV": null, "emission_width_at_300_K_eV": null}}, "structure": {"cell": {"a": 9.13, "b": 18.686, "c": 4.608, "beta": 117.89}, "sites": [["Pb", "4g", 0, 0.2254, 0], ["H", "4i", 0.113, 0, 0.396], ["H", "8j", 0.0911, 0.3847, 0.7246], ["C", "4i", 0.1986, 0, 0.6556], ["C", "4i", 0.4344, 0, 0.3263], ["C", "8j", 0.1305, 0.4361, 0.8449], ["C", "8j", 0.1889, 0.1323, 0.6407], ["C", "8j", 0.2466, 0.4358, 0.1757], ["O", "8j", 0.1202, 0.1274, 0.3308], ["O", "8j", 0.2047, 0.1908, 0.7917]], "relaxed_in": "r²SCAN+rVV10", "starting_structure": "a measured one from the Crystallography Open Database"}, "ground_state": {"method": "r²SCAN+rVV10", "program": "our DFT code", "energy_above_hull_meV_per_atom": 172, "magnetic_order": "none"}, "notes_on_the_results": {"notes": ["Charges from +3 to −1 were calculated, in a supercell of 96 atoms whose images lie 9.5 Å apart. There, at one mean-value k-point, away from Γ, VASP relaxed ten defect structures with PBEsol, and then, with r²SCAN+rVV10, the best at each charge that the defect held. A relaxation stops, often at its first step in the second functional, once it is predicted to gain under 4 meV more in the first or 8 meV in the second, and that gain is counted. One that runs out of steps may have up to 50 meV left. The size correction (after Kumagai and Oba) uses a static permittivity of 5.8 to 9.5 by axis. Of two sites it is on the one that is lowest at a charge of +1, by 2.20 eV in PBEsol. Its other charges were started only there, and on another site its levels may differ.", "Aligned by the mean electrostatic potential, HSE06's valence-band top lies 0.25 eV below r²SCAN+rVV10's, and its conduction-band bottom 0.36 eV above r²SCAN+rVV10's, whose gap is 2.64 eV with the supercell's settings. These values leave out spin–orbit coupling, which hardly changes the ground state's gap. Unless it is said below, a deep level stays put while those edges move, so its depth changes by that edge's shift.", "At a charge of +1, one O atom nearby moves 1.6 Å towards the site, and then has 2 C at 1.38 to 1.41 Å. At a charge of 0, with one unpaired electron and 69% of the atoms' spin on one C, its nearest C (at first 1.08 Å away) moves by under 0.05 Å on average. At a charge of −1, its nearest C (at first 1.08 Å away) moves about 0.2 Å inwards.", "By these energies the crystal can't form from H₂ and O₂ at 1000 K and 1 bar (−0.71 eV for H and −1.10 eV for O), so, of the growths that its competing phases allow, the one that needs the least of those gases is taken, whether or not it is the best. These energies put the crystal 172 meV per atom above its competing phases of other formulas, so it is taken as level with them, which narrows the chemical potentials' range or fixes them.", "At a charge of +1 the defect can capture an electron from the conduction-band bottom, which frees 1.70 eV. The atoms then rearrange, by 9.7 amu^½ Å in mass-weighted distance, and give 1.31 eV to phonons, so the emission peaks at 0.40 eV. Of that relaxation, 0.16 eV is the correction for the cell's size, mostly for the ions' polarisation beyond it. The motion and its forces are only those within the cell. An atom moves by 1.5 Å or more, so that distance is too long if a like site lies nearer. By the forces that set off that motion, the phonons' mean energy is 39 meV, and so the Huang–Rhys factor is 34. That makes the band 0.53 eV wide at half its height in the cold, and 0.66 eV at 300 K. The two states' parabolas cross 0.03 eV up, which is the classical barrier to capture without light. Any error in HSE06's gap passes into these energies. One pair of parabolas doesn't describe so long a move, so the phonons' energy, the Huang–Rhys factor and the barrier can't be trusted. By these energies so much of what the capture frees goes to phonons that it would hardly give light, so its peak and width are only for information. In our tests in GaN, this method's emission peaks were 0.15 to 0.9 eV too low.", "No growth is in equilibrium with so unstable a crystal. Its own atoms' chemical potentials are on average 0.17 eV higher than those that are used, and one element's may be many times that, which would shift the formation energies, but not the levels."], "on_the_method": {"known_error": "This sort of defect wasn't checked systematically, but donors' levels deeper than 0.1 eV were 0.4 eV from measured ones on average, and anion vacancies' 0.6 eV; formation energies were 0.5 eV off for Schottky and Frenkel pairs, nearly all in halides, and a like calculation of neutral oxygen vacancies was 0.8 eV off."}}, "run_times": {"this_property": ["Our DFT code, r²SCAN single point (32 atoms, 36 k-points): 16 s on 4 vCPUs (AMD EPYC).", "Our DFT code, r²SCAN single point (32 atoms, 120 k-points): 10 s on 16 vCPUs (AMD EPYC).", "Our DFT code, r²SCAN single point with band energies, 3 runs (32 atoms, 36 k-points): from 9 s (bands at 33 k-points) to 14 s (bands at 99 k-points) on 16 vCPUs (AMD EPYC), summing to 32 s.", "Our DFT code, HSE06 single point with band energies (32 atoms, 36 k-points, bands at 1 k-point): 2.1 min on 16 vCPUs (AMD EPYC).", "Our DFT code, r²SCAN single point with band energies (32 atoms, 63 k-points, bands at 4 k-points): 6 s on 16 vCPUs (AMD EPYC).", "Our DFT code, r²SCAN DFPT Γ-point phonons, permittivity and Born charges with their ground state (32 atoms, 54 k-points, further k-points of its own for the field's response): 73 s on 16 vCPUs (AMD EPYC).", "pydefect, finite-size charge corrections, 10 runs: 2 to 3 s each on 4 vCPUs, summing to 23 s.", "Its runs, timed or not, include those on the perfect crystal, and any on an element, but not those behind its hull of competing phases."]}}